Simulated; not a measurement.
{"formula": "CuAlOTe", "space_group": "P4/nmm", "property": "phonon spectrum", "method": {"name": "harmonic phonons by finite displacements in r²SCAN", "program": "Our DFT code for the forces and phonopy 4.13 for the interpolation, with our own scripts for the force constants and sums", "known_error": "In our tests of r²SCAN, 11 of 136 crystals with a measured structure had an imaginary mode, and in 7 crystals whose lowest mode was at 20i to 73i cm⁻¹, VASP's lay within 9 cm⁻¹ of it."}, "notes": ["The force constants are from frozen waves at 6 distinct wavevectors, on a superlattice that is at least 7 Å across. The softest waves were calculated again with more k-points.", "The electrons are smeared by 0.15 eV, which weakens any anomaly that comes from the Fermi surface.", "The zone's boundary is listed only where a wave doubles the cell.", "The k-points can move a metal's low modes far: in our tests a denser mesh raised one by half in one metal, and made a large imaginary one real in another.", "The spectrum is that of this magnetic state, and weak moments that the real metal lacks could hide an instability.", "A negative frequency is an imaginary one.", "The values leave out spin–orbit coupling.", "The remaining notes are on the crystal's structure and ground state.", "r²SCAN can give a metal moments that are too large, or that the real one lacks, and can choose the wrong order."], "caution": "Some of these results are doubtful; see the notes after them.", "structure": {"origin_choice": 2, "cell": {"a": 3.589, "c": 9.829}, "sites": [["Cu", "2a", 0.75, 0.25, 0], ["Al", "2c", 0.25, 0.25, 0.4222], ["O", "2b", 0.75, 0.25, 0.5], ["Te", "2c", 0.25, 0.25, 0.8064]], "relaxed_in": "r²SCAN", "starting_structure": "a calculated one from the Open Quantum Materials Database"}, "values": {"has_imaginary_modes": true, "most_imaginary_frequency_cm-1": -51, "most_imaginary_at": "Z", "highest_frequency_cm-1": 649, "optical_frequencies_at_gamma_cm-1": [-47, -47, 63, 63, 100, 126, 126, 132, 136, 190, 200, 200, 302, 302, 308, 372, 379, 402, 402, 610, 610], "frequencies_at_zone_boundary_cm-1": {"Z": [-51, -51, -22, -22, 48, 68, 68, 93, 125, 125, 133, 137, 188, 200, 200, 302, 302, 307, 371, 390, 402, 402, 611, 611], "X": [23, 23, 64, 64, 107, 107, 139, 139, 160, 160, 166, 166, 185, 185, 250, 250, 338, 338, 365, 365, 519, 519, 576, 576], "R": [23, 23, 66, 66, 108, 108, 141, 141, 160, 160, 167, 167, 183, 183, 250, 250, 341, 341, 365, 365, 519, 519, 573, 573], "A": [59, 59, 76, 76, 94, 94, 116, 116, 175, 175, 208, 208, 215, 215, 217, 217, 218, 218, 339, 339, 479, 479, 646, 646], "M": [64, 64, 75, 75, 94, 94, 122, 122, 170, 170, 208, 208, 215, 215, 217, 217, 220, 220, 340, 340, 479, 479, 646, 646]}, "dispersion_cm-1": {"(ζ, 0, 0)": {"ζ = 0": [-47, -47, 0, 0, 0, 63, 63, 100, 126, 126, 132, 136, 190, 200, 200, 302, 302, 308, 372, 379, 402, 402, 610, 610], "ζ = 1/8*": [-34, -19, 34, 60, 76, 78, 80, 89, 120, 128, 135, 144, 186, 197, 199, 299, 311, 324, 354, 377, 410, 433, 604, 607], "ζ = 1/4*": [-46, -6, 50, 68, 77, 99, 108, 132, 139, 151, 160, 171, 180, 188, 196, 290, 318, 326, 356, 376, 435, 489, 587, 600], "ζ = 3/8*": [12, 21, 37, 77, 92, 107, 111, 145, 151, 162, 175, 176, 190, 194, 214, 274, 321, 335, 352, 383, 474, 542, 558, 592], "ζ = 1/2": [23, 23, 64, 64, 107, 107, 139, 139, 160, 160, 166, 166, 185, 185, 250, 250, 338, 338, 365, 365, 519, 519, 576, 576]}, "(ζ, ζ, 0)": {"ζ = 0": [-47, -47, 0, 0, 0, 63, 63, 100, 126, 126, 132, 136, 190, 200, 200, 302, 302, 308, 372, 379, 402, 402, 610, 610], "ζ = 1/8*": [-58, -50, 32, 46, 67, 72, 85, 116, 119, 143, 149, 174, 184, 188, 204, 309, 313, 335, 346, 374, 404, 463, 577, 623], "ζ = 5/24*": [-69, -61, 50, 53, 73, 84, 93, 107, 113, 153, 167, 170, 180, 207, 251, 312, 320, 341, 363, 380, 397, 518, 529, 638], "ζ = 1/4*": [-66, -54, 52, 58, 82, 90, 97, 103, 110, 158, 158, 177, 178, 209, 257, 310, 323, 357, 361, 388, 403, 477, 560, 643], "ζ = 3/8*": [42, 69, 77, 79, 96, 100, 101, 115, 122, 127, 170, 175, 204, 213, 226, 281, 318, 322, 339, 343, 444, 458, 626, 648], "ζ = 1/2": [64, 64, 75, 75, 94, 94, 122, 122, 170, 170, 208, 208, 215, 215, 217, 217, 220, 220, 340, 340, 479, 479, 646, 646]}, "(0, 0, ζ)": {"ζ = 0": [-47, -47, 0, 0, 0, 63, 63, 100, 126, 126, 132, 136, 190, 200, 200, 302, 302, 308, 372, 379, 402, 402, 610, 610], "ζ = 1/8*": [-48, -48, -9, -9, 17, 64, 64, 99, 126, 126, 132, 136, 190, 200, 200, 302, 302, 308, 372, 381, 402, 402, 610, 610], "ζ = 1/4*": [-49, -49, -16, -16, 33, 66, 66, 97, 126, 126, 132, 136, 189, 200, 200, 302, 302, 307, 371, 385, 402, 402, 610, 610], "ζ = 3/8*": [-51, -51, -21, -21, 44, 67, 67, 95, 125, 125, 133, 137, 188, 200, 200, 302, 302, 307, 371, 389, 402, 402, 611, 611], "ζ = 1/2": [-51, -51, -22, -22, 48, 68, 68, 93, 125, 125, 133, 137, 188, 200, 200, 302, 302, 307, 371, 390, 402, 402, 611, 611]}}, "density_of_states": {"bin_width_cm-1": 40, "percent_of_modes": [4, 12, 14, 10, 13, 6, 3, 4, 9, 5, 4, 3, 1, 2, 2, 4, 1], "percent_imaginary": 3.0}, "mean_frequency_cm-1": null, "zero_point_energy_meV_per_atom": null, "vibrational_entropy_J_per_K_mol_atoms": null, "isochoric_heat_capacity_J_per_K_mol_atoms": null}, "ground_state": {"method": "r²SCAN", "program": "our DFT code", "energy_above_hull_meV_per_atom": 462, "magnetic_order": "ferromagnetic", "kind_of_order_is_decided_in_this_method": false}, "notes_on_the_results": {"notes": ["There are imaginary modes at 2 of the 6 wavevectors that were calculated. The lowest calculated mode is 51i cm⁻¹ at Z. It has 61% of its kinetic energy on Al and 32% on O, and moves the atoms mostly perpendicular to c. So in r²SCAN the crystal would distort at 0 K, but that functional can invent such a mode in a magnetic metal. In our test it gave a stable ferromagnet (hcp Co) a mode of about 250i cm⁻¹ in two codes, where PBEsol has a real one at 266 cm⁻¹. The interpolation between the waves goes down to 69i cm⁻¹, which may be its own error.", "The sums over the modes don't count as values, since they need every mode to be real. With every imaginary mode, which is 3.0% of all, taken as a real one of the same size, the sums over the zone give a mean frequency of 234 cm⁻¹, a zero-point energy of 43.6 meV per atom, and at 298 K an entropy of 31.3 and a heat capacity of 21.7 J/(K·mol of atoms).", "The forces are those of its calculated ferromagnetic order at 0 K.", "The dispersion's lines are in the reciprocal axes of the conventional cell, and run from Γ up to the wave that doubles the primitive cell. A point with * is interpolated, which is least sure for the lowest branches, and can make a real mode imaginary. On a superlattice under 10 Å across, a low mode with * can be off by half or more, as one was in our test of HfVGe. A mode with * that lies below the lowest calculated one may be the interpolation's own error. Here the interpolation may well make the lowest modes too soft.", "The remaining notes are on the crystal's structure and ground state.", "The magnetic order is undecided, since no order with opposed spins was tried.", "The moments vanish in a run with spin–orbit coupling, so the magnetic order that is given may exist only without it."]}, "run_times": {"this_property": ["Our DFT code, r²SCAN single point (8 atoms, 800 k-points, spin-polarised): 44 s on 4 vCPUs (AMD EPYC).", "Our DFT code, r²SCAN single point, 43 runs (spin-polarised): from 25 s (8 atoms, 2,048 k-points) to 6.1 min (16 atoms, 1,024 k-points) on 16 vCPUs (AMD EPYC), summing to 2.1 h.", "phonopy, phonon spectrum and thermal properties from given force constants (8 atoms): 2 s on 4 vCPUs (AMD EPYC).", "phonopy, phonon density of states from given force constants (8 atoms): 2 s on 4 vCPUs (AMD EPYC).", "phonopy, phonon dispersion from given force constants (8 atoms): 1 s on 4 vCPUs (AMD EPYC).", "Together these used 33 vCPU-hours."]}}